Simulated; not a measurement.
{"formula": "Ti3GeC", "space_group": "Cmcm", "property": "surface energy and work function", "of": {"face": "(0 1 0)", "termination": "half a plane of Ge, with 2 Ti at 1.28 Å beneath it as cut"}, "method": {"name": "r²SCAN on a slab", "program": "dft", "known_error": "In our r²SCAN tests, work functions were 0.2 eV too low on average and up to 0.7 (37 faces of 16 crystals), and five elements' mean surface energies within 21% of measurement; compounds' are untested."}, "notes": ["The surface stress is rough: in our test on one face of a metal, it went from 0.8 to 1.9 N/m with the mesh and the thickness.", "The cut leaves half of one plane on each side, and a face that ends in a whole plane can have very different values.", "The cut breaks 34.2 Ti–Ge (2.65 to 3.14 Å) and 15.2 Ti–Ti (3.11 Å) bonds per nm², for the two new faces together.", "The slab is bare and stoichiometric. A learned potential (PET-OMat) chose its cut and starting positions, from which r²SCAN relaxed it. A reconstruction may have been missed, and no other thickness was tried."], "structure": {"cell": {"a": 3.187, "b": 10.52, "c": 8.26}, "sites": [["Ti", "4c", 0, 0.0466, 0.25], ["Ti", "8f", 0, 0.3718, 0.0457], ["Ge", "4c", 0, 0.7484, 0.25], ["C", "4a", 0, 0, 0]], "relaxed_in": "r²SCAN", "starting_structure": "a calculated one from the Alexandria database", "slab": {"atoms": 60, "thickness_A": 15.8, "surface_cell": {"a": 6.37, "b": 8.26, "gamma": 90.0}}}, "values": {"surface_energy_J_per_m2": 2.06, "work_function_eV": 4.77, "tensile_surface_stress_averaged_over_directions_N_per_m": 1.0, "outer_atoms_move_out_from_slab_middle_A": {"Ge": -0.18}}, "ground_state": {"method": "r²SCAN", "program": "dft", "energy_above_hull_meV_per_atom": 0, "magnetic_order": "none"}, "notes_on_the_results": {"notes": ["Another cut of this face gives 2.34 J/m², as the mean of its two sides."]}, "run_times": {"this_property": ["The learned potential PET-OMat, first guess at the structure, which DFT may not use (10 atoms): 8 s on 4 vCPUs (AMD EPYC).", "The learned potential PET-OMat, screening and relaxations of candidate slabs, 3 runs (at most 112 atoms): from 33 s (1 face) to 5.2 min (14 faces) on 16 vCPUs (AMD EPYC), summing to 6.5 min.", "r²SCAN relaxation in a fixed cell, 4 runs (cell with vacuum): from 36 s (20 atoms, 84 k-points, 6 steps) to 2.2 min (50 atoms, 30 k-points, 5 steps) on 16 vCPUs, summing to 4.3 min.", "r²SCAN single point, 8 runs: from 10 s (10 atoms, 1,547 k-points) to 2.7 min (60 atoms, 63 k-points, cell with vacuum) on 16 vCPUs, summing to 6.8 min.", "Together these used 4.7 vCPU-hours.", "These runs were for 4 cuts of its faces together."]}}